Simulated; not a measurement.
{"formula": "Rh", "space_group": "Fm-3m", "property": "sound speeds, the Debye temperature, and rough estimates of the thermal conductivity", "method": {"name": "Christoffel's equation for sound, starting from the crystal as relaxed in AM05", "program": "VASP 6.6.1", "run_in": "AM05", "by_quantity": ["Debye temperature, longitudinal speed of sound, transverse speed of sound: AM05, from the elastic constants"], "in_general": "The elastic constants, from strained cells in the ground state's own method, give the speeds and the Debye temperature. Cahill's model gives the conductivity of a glass, and Slack's formula a rough one for the crystal, with no scattering calculated and the anharmonicity guessed from Poisson's ratio. In our test on 51 measured crystals, with r²SCAN's elastic constants, Slack's was typically off by a factor of 2.6, either way. The ground state's own program gives the stresses. Our own scripts fit the elastic constants to them, and apply the published formulas."}, "values": {"longitudinal_sound_speed_of_a_polycrystal_in_km/s": 6.49, "shear_sound_speed_of_a_polycrystal_in_km/s": 3.73, "Debye_mean_of_the_sound_speeds_in_km/s": 4.12, "highest_sound_speed_in_any_direction_in_km/s": 6.79, "lowest_sound_speed_in_any_direction_in_km/s": 3.22, "acoustic_impedance_of_a_polycrystal_in_MRayl": 82.6, "Debye_temperature_from_the_elastic_constants_in_K": 517, "least_lattice_thermal_conductivity_at_300_K_by_Cahill's_model_in_W/(m_K)": 1.15, "lattice_thermal_conductivity_at_300_K_by_Slack's_formula_in_W/(m_K)": null}, "structure": {"cell": {"a": 3.773}, "sites": [["Rh", "4a", 0, 0, 0]], "relaxed_in": "AM05", "starting_structure": "a measured one from the Crystallography Open Database"}, "notes_on_the_results": {"notes": ["Sound, from the elastic constants by VASP's AM05: in a polycrystal 6.49 km/s lengthwise and 3.73 in shear, from a bulk modulus of 299 GPa, a shear modulus of 177 GPa and a density of 12.73 g/cm³. Its acoustic impedance is 82.6 MRayl.", "The three waves' speeds in km/s are 6.11, 4.12 and 4.12 along a. Over all directions they range from 3.22 to 6.79.", "Debye temperature: 517 K, from a mean speed of 4.12 km/s, which is over the single crystal's directions and weights the slowest waves most.", "Cahill's model gives 1.15 W/(m K) at 300 K for the conductivity that its lattice would have as a glass, which is roughly the least that it could have.", "In AM05 it is a metal, whose electrons carry and scatter heat, so Slack's estimate is left out."]}, "run_times": {"this_calculation": ["The learned potential PET-OMat, finite-difference Hessian to precondition DFT's relaxation, 2 runs (1 atom): 1 s each on 4 vCPUs (AMD EPYC).", "VASP, AM05 relaxation in a fixed cell for the elastic constants, 2 runs (1 atom, 30×30×30 k-mesh, 1 step): 63 to 80 s each on 16 vCPUs (Intel Xeon).", "Together these used 38 vCPU-minutes."]}}